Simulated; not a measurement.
{"formula": "K3GaF6", "space_group": "P2_1/c", "property": "orbital make-up of the electronic states", "method": {"name": "r²SCAN, with Löwdin's projections of the states", "program": "our DFT code", "known_error": "In our tests on 61 crystals, our DFT code and VASP agreed within 0.05 eV on a centre and 1 point on a share nine times in ten, but another choice of orbitals often changes a share by 10 to 60% of itself, and typically moves a centre by 0.1 eV, or by 0.3 for an early metal's d and 0.7 for a metal's p."}, "notes": ["Our DFT code projects the states on free atoms' orbitals, made orthogonal by Löwdin's method, and our own script averages over energy, so counts and shares are approximate.", "A shell's centre is the mean energy of the middle 80% of its filled states, over all its element's atoms, and its marks are the means around their 10% and 90% points. Its count includes its share of the bonds, so a formally empty shell has one too.", "What a shell has below the lowest energy that is counted, as in the 2s bands of N, O and F, is left out, so its count can be short.", "Energies are from the valence-band top, and states are counted down to −12 eV, or −17 for K 3p and Ga 4s. A shell may have gaps between its marks, so its centre is a mean and needn't be a level. Weight in a distant band can pull a mark far out, and the centre too.", "The shares of the highest filled and the lowest empty state are means over any states that are degenerate with them. Those within 0.3 eV can differ, since a flatter band nearby can outweigh that state.", "The remaining notes are on the crystal's structure and ground state.", "The gap of a halide in r²SCAN is typically 25 to 35% too narrow, by our tests."], "caution": "Some of these results are doubtful; see the notes after them.", "values": {"filled_shells": {"K 3p": {"electrons_per_atom": 6.0, "centre_eV": -9.36, "lower_mark_eV": -9.5, "upper_mark_eV": -9.1}, "Ga 4s": {"electrons_per_atom": 0.4, "centre_eV": -4.15, "lower_mark_eV": -4.2, "upper_mark_eV": -4.1}, "Ga 4p": {"electrons_per_atom": 0.6, "centre_eV": -2.31, "lower_mark_eV": -3.0, "upper_mark_eV": -1.9}, "F 2p": {"electrons_per_atom": 5.7, "centre_eV": -0.9, "lower_mark_eV": -2.7, "upper_mark_eV": -0.1}}, "shares_within_0.3_eV_of_the_valence_band_top_percent": {"F 2p": 99, "the rest": 1}, "shares_within_0.3_eV_of_the_conduction_band_bottom_percent": {"Ga 4s": 10, "F 2p": 5, "the rest": 85}, "shares_of_the_highest_filled_state_percent": {"F 2p": 99, "the rest": 1}, "shares_of_the_lowest_empty_state_percent": {"Ga 4s": 9, "F 2p": 3, "the rest": 88}}, "structure": {"cell": {"a": 6.03, "b": 6.216, "c": 10.513, "beta": 125.17}, "sites": [["K", "2a", 0, 0, 0], ["K", "4e", 0.2363, 0.0477, 0.7494], ["Ga", "2d", 0.5, 0, 0.5], ["F", "4e", 0.2064, 0.1715, 0.4613], ["F", "4e", 0.282, 0.7484, 0.4468], ["F", "4e", 0.375, 0.0344, 0.2892]], "relaxed_in": "r²SCAN", "starting_structure": "a calculated one from the Open Quantum Materials Database"}, "ground_state": {"method": "r²SCAN", "program": "our DFT code", "energy_above_hull_meV_per_atom": 0, "magnetic_order": "none"}, "notes_on_the_results": {"notes": ["The highest energy at which K 3p holds most of the states is −9.07 eV, and the next band begins 4.80 eV above that.", "The rest of the states lies in shells that aren't named, such as most elements' outer s, or in no orbital, as between the atoms. At the conduction-band bottom it is so large that the named shells are a poor description. Most metals' empty p shells aren't projected on, so their neighbours' counts and shares take in part of that weight."]}, "run_times": {"this_property": ["Our DFT code, r²SCAN single point with density of states (20 atoms, 48 k-points, 567-point k-mesh for the density of states): 48 s on 16 vCPUs (Intel Xeon)."]}}